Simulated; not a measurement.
{"formula": "AgC6F5", "space_group": "Cmcm", "property": "doping limits", "method": {"name": "r²SCAN+rVV10 supercells of the charged native defects, at one k-point, corrected for their size, and set against HSE06's band edges", "program": "VASP 6.6.1, with our DFT code for the band edges and the permittivity, and pydefect 0.10.1 for the correction", "known_error": "Where two crystals' limits differed by 0.75 eV or more, the one with the lower value had reached the higher measured carrier density in 26 of 26 p-type pairs, mostly against three oxides, and 36 of 47 n-type ones, and in wide gaps the limits can be too hopeful by 0.7 eV or more."}, "notes": ["A limit is the Fermi level at which the first of these native defects costs nothing, and says nothing of whether a dopant dissolves or is shallow. The growth may be as rich in F as the element is at 0 K, and isn't limited by the hot gas.", "The remaining notes are on the crystal's structure and ground state.", "r²SCAN+rVV10 puts Cu's and Ag's filled d levels too high, so such a compound's gap is typically 1 to 2 eV too narrow, and can close."], "values": {"host_band_gap_eV": 4.0, "p_type_limit_above_valence_band_eV": null, "n_type_limit_below_conduction_band_eV": null, "growth_for_these_limits": "the only one that competing phases leave"}, "structure": {"cell": {"a": 9.677, "b": 11.279, "c": 5.517}, "sites": [["Ag", "4a", 0, 0, 0], ["C", "4c", 0, 0.1503, 0.25], ["C", "4c", 0, 0.4008, 0.25], ["C", "8g", 0.1216, 0.2168, 0.25], ["C", "8g", 0.1239, 0.3393, 0.25], ["F", "4c", 0, 0.5186, 0.25], ["F", "8g", 0.2429, 0.3996, 0.25], ["F", "8g", 0.245, 0.1619, 0.25]], "relaxed_in": "r²SCAN+rVV10", "starting_structure": "a measured one from the Crystallography Open Database"}, "ground_state": {"method": "r²SCAN+rVV10", "program": "our DFT code", "energy_above_hull_meV_per_atom": 391, "magnetic_order": "none"}, "notes_on_the_results": {"notes": ["The limits are from vacancies of Ag, C and F; the vacancy of a whole C₆F₅ group; interstitial Ag, C and F; the antisites Ag on C, Ag on F, C on Ag, C on F, F on Ag and F on C. Of the sites of C, only three were calculated. Net charges are in brackets, with any spin. The elements' usual charges are no guide here, so each is taken with its electrons paired at growing charges of both signs, up to one that is too great for it, and beyond 4 only as far as its ions' full charges lead. Unpaired electrons are tried where one of those states has a level for them. A listed state needn't be the defect's stable one anywhere in the gap, and at a high charge may include carriers that the host traps beside it. A defect that rebuilds its bonds in a way that wasn't calculated may cost less, which would make a limit too hopeful. No group was calculated as an interstitial. The supercell has 96 atoms, and its images lie 11.0 Å apart. There, at one mean-value k-point, away from Γ, VASP relaxed 243 defect structures with PBEsol, and then, with r²SCAN+rVV10, each defect's best at each charge that it held. A relaxation stops, often at its first step in the second functional, once it is predicted to gain under 4 meV more in the first or 8 meV in the second, and that gain is counted. One that runs out of steps may have up to 50 meV left. The size correction (after Kumagai and Oba) uses a static permittivity of 3.0 to 4.1 by axis.", "Aligned by the mean electrostatic potential, HSE06's valence-band top lies 0.49 eV below r²SCAN+rVV10's, and its conduction-band bottom 0.38 eV above r²SCAN+rVV10's, whose gap is 3.13 eV with the supercell's settings. The chemical potentials are bounded by the crystal's competing phases, calculated in our DFT code with r²SCAN+rVV10 at 0 K. Any lower form of its own formula is ignored. These energies put the crystal 391 meV per atom above its competing phases of other formulas, so it is taken as level with them, which narrows the chemical potentials' range or fixes them. No growth is in equilibrium with so unstable a crystal. Its own atoms' chemical potentials are on average 0.39 eV higher than those that are used, and one element's may be many times that, which could shift a limit either way. By that average the C₆F₅ vacancy, which sets the p-type limit, would cost 4.3 eV more. So that limit doesn't count as a value, by any hybrid's band edges. By that average the C₆F₅ vacancy, which sets the n-type limit, would cost 4.3 eV more. So that limit doesn't count as a value, by any hybrid's band edges.", "p-type limit, only for information: 2.42 eV, counted from the valence-band top into the gap. With the Fermi level there, the C₆F₅ vacancy (+) costs nothing. This is with chemical potentials, counted from the elements at 0 K, of −0.01 eV for Ag, 0.00 eV for C and −2.54 eV for F, in equilibrium with elemental C, solid Ag₂F from the Materials Project and solid CF₄ from the Materials Project.", "In that growth, with the Fermi level at the valence-band top, the formation energies, in the order in which the donors would pin it, are −2.42 eV for the C₆F₅ vacancy (+), 0.17 eV for interstitial Ag (+), 1.18 eV for F on C (+), 1.72 eV for Ag on F (+, spin 1/2), 3.59 eV for interstitial C (2+), 1.80 eV for the F vacancy (+), 3.68 eV for C on Ag (2+, spin 1/2), 5.71 eV for Ag on C (3+), 3.95 eV for Ag on C (2+, spin 1/2), 4.11 eV for the C vacancy (2+), 2.20 eV for Ag on C (+), 2.56 eV for the C vacancy (+, spin 1/2), 2.70 eV for interstitial F (+), 2.79 eV for interstitial C (+, spin 1/2), 3.69 eV for C on F (+) and 4.67 eV for C on Ag (+). Where a defect costs more at a greater charge, by these energies it never takes that charge with the Fermi level in the gap. For a lower form of C on Ag (+) and a lower form of C on F (+) there is only a rough estimate from PBEsol, by which each would pin the Fermi level later. Around the C₆F₅ vacancy (+), its 6 nearest F (at first 3.45 to 3.73 Å away) move about 0.2 Å inwards, and its 2 nearest Ag (at first 3.62 Å away) move about 0.05 Å outwards, counted from where the group's middle was.", "n-type limit, only for information: 2.57 eV, counted from the conduction-band bottom into the gap. With the Fermi level there, the C₆F₅ vacancy (−) costs nothing. This is in the same growth.", "In that growth, with the Fermi level at the conduction-band bottom, the formation energies, in the order in which the acceptors would pin it, are −2.57 eV for the C₆F₅ vacancy (−), −1.39 eV for the Ag vacancy (−), −1.06 eV for interstitial F (−), −1.26 eV for F on Ag (2−), −0.41 eV for F on C (−), −0.62 eV for the C vacancy (2−), −0.12 eV for the C vacancy (−, spin 1/2), −0.02 eV for F on C (2−, spin 1/2), 0.03 eV for the F vacancy (−), 0.10 eV for F on Ag (−, spin 1/2), 0.68 eV for Ag on F (2−), 1.51 eV for interstitial C (2−), 1.64 eV for Ag on C (2−, spin 1/2), 0.94 eV for interstitial C (−, spin 1/2), 3.31 eV for Ag on C (3−), 1.12 eV for Ag on C (−), 3.76 eV for F on C (3−), 2.85 eV for C on F (2−, spin 1/2), 4.51 eV for the C vacancy (3−, spin 1/2), 3.31 eV for C on Ag (2−, spin 1/2), 5.29 eV for C on F (3−), 1.77 eV for interstitial Ag (−), 1.77 eV for Ag on F (−, spin 1/2), 7.18 eV for the C vacancy (4−), 2.21 eV for C on F (−, spin 1) and 2.36 eV for C on Ag (−, spin 1). Where a defect costs more at a greater charge, by these energies it never takes that charge with the Fermi level in the gap. For a lower form of the F vacancy (−), C on Ag (3−) and a lower form of C on F (3−) there is only a rough estimate from PBEsol, by which each would pin the Fermi level later. Around the C₆F₅ vacancy (−), its 6 nearest F (at first 3.45 to 3.73 Å away) move about 0.15 Å inwards, and its 2 nearest Ag (at first 3.62 Å away) move about 0.05 Å inwards, counted from where the group's middle was.", "HSE06 often falls short in a gap this wide. DD-RSH-CAM, a hybrid whose exact exchange follows the crystal's screening in r²SCAN, puts the band edges 5.8 eV apart, by our DFT code and without spin–orbit coupling. With its edges in place of HSE06's, the same defects would give a p-type limit of 3.51 eV and an n-type limit of 3.32 eV. In our tests on four oxides and nitrides, published n-type limits lay within about 0.2 eV of DD-RSH-CAM's, and three p-type ones between the two hybrids'.", "The Ag vacancy (+), the C vacancy (4+), the C vacancy (3+), the F vacancy (3+), the F vacancy (2+), the C₆F₅ vacancy (3+), the C₆F₅ vacancy (2+), interstitial Ag (3+), interstitial Ag (2+), interstitial C (4+), interstitial C (3+), interstitial F (3+), interstitial F (2+), Ag on C (5+), Ag on C (4+), Ag on F (2+), C on Ag (3+), C on F (3+), C on F (2+), F on Ag (2+), F on Ag (+), F on C (3+) and F on C (2+) are left out, since each doesn't hold that charge here, and takes electrons from the valence band or from distant atoms. The Ag vacancy (3−), the Ag vacancy (2−), the C vacancy (5−), the F vacancy (3−), the F vacancy (2−), the C₆F₅ vacancy (3−), the C₆F₅ vacancy (2−), interstitial Ag (3−), interstitial Ag (2−), interstitial C (4−), interstitial C (3−), interstitial F (3−), interstitial F (2−), Ag on F (4−), Ag on F (3−), C on Ag (5−), F on Ag (4−) and F on Ag (3−) are left out, since each doesn't hold that charge here, and gives electrons to the conduction band or to distant atoms. Whether a defect holds a charge was tested only in PBEsol or r²SCAN, so a state that is left out might be held with the Fermi level between r²SCAN's band edge and HSE06's. A hole or an electron in a wide orbital that is made of a band's own states is taken to move with that band's edge from r²SCAN to HSE06. The formation energies above include that change, which is 0.98 eV for the C vacancy (2+), 0.49 eV for the C vacancy (+, spin 1/2), 0.98 eV for interstitial F (+), 0.98 eV for Ag on C (3+), 0.98 eV for Ag on C (2+, spin 1/2), 0.49 eV for Ag on F (+, spin 1/2), 0.49 eV for C on Ag (2+, spin 1/2), 0.75 eV for the C vacancy (4−), 0.75 eV for Ag on C (3−), 0.38 eV for Ag on C (2−, spin 1/2), 0.38 eV for C on Ag (2−, spin 1/2) and 0.75 eV for C on F (3−)."]}, "run_times": {"this_property": ["Our DFT code, r²SCAN single point, 2 runs (24 atoms): 12 s (32 k-points) and 21 s (128 k-points) on 4 vCPUs (AMD EPYC).", "Our DFT code, r²SCAN single point with band energies (24 atoms, 32 k-points, bands at 56 k-points): 11 s on 16 vCPUs (AMD EPYC).", "Our DFT code, r²SCAN single point with band energies, 2 runs (24 atoms, 32 k-points): 14 s (bands at 15 k-points) and 16 s (bands at 21 k-points) on 4 vCPUs (AMD EPYC).", "Our DFT code, HSE06 single point with band energies (24 atoms, 16 k-points, bands at 2 k-points): 45 s on 16 vCPUs (AMD EPYC).", "Our DFT code, r²SCAN single point with band energies (24 atoms, 64 k-points, bands at 4 k-points): 19 s on 4 vCPUs (AMD EPYC).", "Our DFT code, r²SCAN DFPT Γ-point phonons, permittivity and Born charges with their ground state (24 atoms, 32 k-points, further k-points of its own for the field's response): 47 s on 16 vCPUs (AMD EPYC).", "pydefect, finite-size charge corrections, 289 runs: 2 to 4 s each on 4 vCPUs (AMD EPYC), summing to 12 min.", "Our DFT code, r²SCAN DFPT permittivity and Born charges with their ground state (24 atoms, 32 k-points, further k-points of its own for the field's response): 15 s on 16 vCPUs (AMD EPYC).", "Our DFT code, RPA@r²SCAN dielectric matrix at one q-point with its ground state (24 atoms, 2 k-points, 1,256 empty bands, 150 eV screening cutoff): 26 s on 16 vCPUs (AMD EPYC).", "Our DFT code, DD-RSH-CAM single point (24 atoms, 16 k-points): 43 s on 16 vCPUs (AMD EPYC).", "Our DFT code, DD-RSH-CAM's screened stand-in single point with band energies (24 atoms, 16 k-points, bands at 2 k-points): 63 s on 16 vCPUs (AMD EPYC).", "Its runs, timed or not, include those on the perfect crystal, and any on an element, but not those behind its hull of competing phases."]}}